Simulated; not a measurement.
{"formula": "Ca2Au3ZnGe4", "space_group": "P-4m2", "property": "plasma frequency and Fermi velocity", "method": {"name": "r²SCAN", "program": "The DFT code and BoltzTraP2 26.3.1", "known_error": "In our tests on 28 metals, its plasma frequencies missed the measured ones by 13% in the median and were mostly too high, most of all in the magnets Fe and FeSn, at 1.7 and 2.6 times the measured."}, "notes": ["BoltzTraP2 interpolated the bands from 1632 irreducible k-points. The sums over the Fermi surface are at 300 K, without spin–orbit coupling. The plasma frequency is Drude's, unscreened. All electrons are taken to have one mean free path λ, which isn't calculated. Correlations that make electrons heavier are left out."], "values": {"plasma_frequency_eV": 4.71, "rms_fermi_velocity_1e5_m_per_s": 7.43, "resistivity_times_mean_free_path_1e-16_ohm_m2": 17.2, "lowest_plasma_frequency_eV": 3.82, "highest_plasma_frequency_eV": 5.1, "resistivity_times_mean_free_path_along_best_axis_1e-16_ohm_m2": 15.0, "resistivity_times_mean_free_path_along_worst_axis_1e-16_ohm_m2": 23.9}, "structure": {"cell": {"a": 4.224, "c": 11.231}, "sites": [["Ca", "2g", 0, 0.5, 0.24], ["Au", "1a", 0, 0, 0], ["Au", "2g", 0, 0.5, 0.6432], ["Zn", "1b", 0.5, 0.5, 0], ["Ge", "1c", 0.5, 0.5, 0.5], ["Ge", "1d", 0, 0, 0.5], ["Ge", "2g", 0, 0.5, 0.8646]], "relaxed_in": "r²SCAN", "starting_structure": "a calculated one from the Alexandria database"}, "ground_state": {"method": "r²SCAN", "program": "dft", "energy_above_hull_meV_per_atom": 63, "magnetic_order": "none"}, "notes_on_the_results": {"notes": ["The plasma frequency is 5.10 eV in the ab plane and 3.82 along c, with a root mean square of 4.71. On their own k-mesh, these sums have 0.31 states per eV and atom at the Fermi level.", "The resistivity times λ is 15.0 × 10⁻¹⁶ Ω m² in the ab plane and 23.9 along c, with a harmonic mean of 17.2."]}, "run_times": {"this_property": ["r²SCAN single point with band energies (10 atoms, 256 k-points, bands at 50 k-points): 30 s on 4 vCPUs (AMD EPYC).", "r²SCAN single point with band energies, 9 runs (10 atoms, 256 k-points): from 17 s (bands at 270 k-points) to 40 s (bands at 816 k-points) on 16 vCPUs (AMD EPYC), summing to 4.1 min.", "BoltzTraP2, band interpolation and Boltzmann transport, 5 runs (10 atoms): from 8 s (5 bands, 105 irreducible k-points) to 25 s (6 bands, 1,632 irreducible k-points) on 4 vCPUs (AMD EPYC), summing to 64 s.", "Together these used 71 vCPU-minutes."]}}